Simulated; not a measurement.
{"formula": "MgCoMn3O8", "space_group": "C2/m", "property": "electronic permittivity and Born charges", "method": {"name": "HSE06 perturbation theory, with the ions held, on the structure from r²SCAN+U (U = 2.3 eV on Co and 1.7 eV on Mn)", "program": "dft", "known_error": "In our tests of HSE06 on 15 magnetic insulators, beside four in which it gave no value or didn't finish, the electronic permittivity was typically 6% from the measured one, and no crystal's mean error was much over 10%, except in two compounds of Eu, whose values were 20 and 51% too high."}, "notes": ["The remaining notes are on the crystal's structure and ground state.", "In our tests on oxides, the gap in r²SCAN with a U missed measured ones by 0.5 eV on average, and was about as often too wide as too narrow.", "r²SCAN+U can choose the wrong magnetic order, or give one to a crystal that really has none."], "caution": "The crystal's structure or ground state is in some doubt; see the notes after the results.", "values": {"electronic_permittivity": null, "refractive_index": null, "principal_refractive_indices": null, "birefringence": null, "reflectance_below_the_gap": null, "electronic_polarisability_Å3_per_formula_unit": null, "electronic_permittivity_tensor": null, "born_charges_e": null}, "structure": {"cell": {"a": 10.136, "b": 5.748, "c": 5.691, "beta": 122.15}, "sites": [["Mg", "2a", 0, 0, 0], ["Co", "2b", 0, 0.5, 0], ["Mn", "2d", 0, 0.5, 0.5], ["Mn", "4e", 0.25, 0.25, 0], ["O", "4i", 0.2351, 0, 0.2021], ["O", "4i", 0.2796, 0, 0.807], ["O", "8j", 0.0293, 0.2644, 0.772]], "relaxed_in": "r²SCAN+U (U = 2.3 eV on Co and 1.7 eV on Mn)", "starting_structure": "a calculated one from the Materials Project"}, "ground_state": {"method": "r²SCAN+U", "program": "dft", "energy_above_hull_meV_per_atom": 126, "magnetic_order": "ferrimagnetic"}, "notes_on_the_results": {"notes": ["No permittivity is given. In HSE06 the crystal doesn't keep its magnetic order.", "The remaining notes are on the crystal's structure and ground state.", "Another structure of this formula, one from the Materials Project in space group R-3m, lies 69 meV per atom below the crystal."]}, "run_times": {"this_property": ["HSE06 single point (13 atoms, 60 k-points, spin-polarised): 2.4 min on 16 vCPUs (Intel Xeon)."]}}